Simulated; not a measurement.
{"formula": "Zr3AlN", "space_group": "Cmcm", "property": "dilute substitutional solute", "of": {"solute": "Si"}, "method": {"name": "r²SCAN supercell, relaxed in a fixed cell and corrected for its strain", "program": "dft", "known_error": "In pure non-magnetic metals, plain r²SCAN missed 22 measured heats of solution by 0.13 eV on average and up to 0.5, 32 changes of volume by 0.6 Å³ and up to 3.8, with transition metals' the worst, and 18 bindings with a vacancy by 0.07 eV and up to 0.2, and all three heats at saturation were 0.3 to 0.7 eV too high; no compound was checked."}, "notes": ["One atom of Si took the place of one of Al or N or Zr in a supercell of 60 atoms that repeats every 10.1 Å, and the atoms were relaxed in the fixed cell. Each of four unlike sites was calculated.", "An element's sites are numbered in the order in which the structure lists them."], "caution": "Some of these results are doubtful; see the notes after them.", "structure": {"cell": {"a": 3.37, "b": 11.54, "c": 8.996}, "sites": [["Zr", "4c", 0, 0.0451, 0.25], ["Zr", "8f", 0, 0.3733, 0.0422], ["Al", "4c", 0, 0.7474, 0.25], ["N", "4a", 0, 0, 0]], "relaxed_in": "r²SCAN", "starting_structure": "a calculated one from the Materials Project"}, "values": {"replaces": "Al", "heat_of_solution_from_its_element_eV": -2.22, "chemical_potential_of_the_replaced_atom_for_that_heat_from_its_element_eV": -1.34, "heat_of_solution_at_saturation_eV": 0.15, "change_of_volume_Å3_per_solute_atom": -4.2}, "ground_state": {"method": "r²SCAN", "program": "dft", "energy_above_hull_meV_per_atom": 0, "magnetic_order": "none"}, "notes_on_the_results": {"notes": ["Its heat of solution on Al is −2.22 eV, counted from Si (space group Fd-3m), so dissolving it gives off heat. That is for the growth of the host that favours the solute most, with a chemical potential, counted from the element at 0 K, of −1.34 eV for Al, in equilibrium with elemental Zr and solid Zr₂N from the Materials Project. The heat would be −0.07 eV on N, 2.25 eV on Zr1 and 2.25 eV on Zr2, in the growth that favours each. So those differences needn't be site preferences. The Si prefers the site of Al to that of N by 2.25 eV where the host is grown poorest in Al, the site of Al to that of N by 2.05 eV where it is poorest in N, and the site of Al to that of N by 2.28 eV where it is poorest in Zr. At saturation the heat on Al is 0.15 eV, with chemical potentials, counted from the elements at 0 K, of −1.84 eV for Si and −0.81 eV for Al, in equilibrium with solid Zr₃SiN from Alexandria. That heat depends on how stable solid Zr₃SiN really is, for which only a predicted structure was used. The higher the heat at saturation, the less dissolves.", "With the Si on Al, relaxing moves the nearest atoms: 9 Zr by 0.04 Å inwards on average; 2 Al by 0.09 Å outwards. The Si stays on the site, and as nearest neighbours has 9 Zr at 2.81 to 3.47 Å and 2 Al at 3.46 Å. By the cell's stress and the host's bulk modulus, each atom of Si would shrink the crystal by 4.2 Å³, or 24% of a mean atom's volume. This state has no moments, and no run started with one on the solute.", "On N the Si would change the volume by +17.6 Å³, and has 6 Zr at 2.49 to 2.51 Å. On Zr1 it would change the volume by −5.4 Å³, and has 2 N at 1.90 to 2.86 Å. On Zr2 it would change the volume by −2.4 Å³, ends 0.86 Å off the site, and has 2 Al at 2.52 Å and 2 Zr at 2.84 Å.", "No site between the atoms was calculated. Each cell was relaxed again after the Si had been pushed 0.3 Å off its place, so that no symmetry could hold it. That lowered the cell's energy by 0.18 eV for the lone Si on Zr1, and the results above are for that form. A lower form may still have been missed. Zero-point motion and the entropy of vibrations are left out."]}, "run_times": {"this_property": ["Choice of a supercell: 2 s on 16 vCPUs (Intel Xeon).", "r²SCAN single point, 3 runs (10 atoms, 864 k-points): 15 to 42 s each on 4 vCPUs (AMD EPYC), summing to 99 s.", "r²SCAN relaxation in a fixed cell, 13 runs (60 atoms, 16 k-points): from 23 s (5 steps) to 67 s (11 steps) on 16 vCPUs, summing to 8.8 min.", "r²SCAN single point, 10 runs (60 atoms): from 29 s (16 k-points, spin-polarised) to 3.3 min (144 k-points) on 16 vCPUs (AMD EPYC), summing to 15 min.", "Together these used 6.3 vCPU-hours.", "Its runs, timed or not, include those on the perfect crystal, but not any shared ones behind its elements' energies and its competing phases."]}}